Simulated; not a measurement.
{"property": "how strain changes a point defect's energies", "host": "rock-salt ZrN", "formula": "ZrN", "defect": "Pt on a site of Zr", "symbol": "Pt_Zr", "method": "Plane-wave PAW DFT, in a supercell of 128 sites with 6×6×6 k-points, Methfessel–Paxton smearing of 0.2 eV and the defect's own symmetry, at 0 K and without vibrations, dispersion or spin–orbit coupling. It started on that site and was rattled and relaxed, and no other site was searched. PBEsol relaxed the atoms to 0.005 eV/Å without strain, and to 0.01 at each strain of the series. r²SCAN and RPBE each moved the atoms again, without strain. Each method has its own lattice and elastic constants, and its cutoff's middle is 510 eV in PBEsol, 570 eV in r²SCAN and 510 eV in RPBE. Each relaxed cell was searched for lower electronic states of that symmetry. A strained one starts from the unstrained structure and magnetic order, so another form may come lower under strain. Dipoles come from the stress less the perfect supercell's, averaged over the defect's own symmetry.", "known_error": "On about 4×4×4 k-points the main method (PBEsol, or RPBE in Fe, Co and Ni) missed 63 measured volumes of solutes and vacancies in elemental metals by just over 25% of their mean size on average, with every clear sign right, which narrowly fails a mark that was set beforehand. It was worst in iron and for both vacancies that were checked, whose contractions came out about twice the measured ones. No compound was checked. The series' departures from straight lines depend on the k-mesh, and are unsure.", "definitions": "Strain and stress are positive in tension. The conventional cell's a lies along x and its b in the plane of x and y, and tensors are listed as xx, yy, zz, yz, xz and xy. The elastic dipole is minus the formation energy's slope in the strain, with the atoms' chemical potentials fixed. The relaxation volume is that energy's slope in the pressure, where 1 Å³ is 6.24 meV/GPa. It's the crystal's change of volume at a fixed number of sites. An atom's listed neighbours are only its nearest, and may leave out bonds that are over about a tenth longer. Under biaxial strain the crystal is a film on the named plane with a free face, and under uniaxial stress a bar along the named direction with free sides, both by linear elasticity. Slopes are for the printed orientation under each equivalent plane or direction. The series takes at each sign the one that lowers the energy most, as if the defect could turn.", "notes": [], "host_crystal": {"space_group": "Fm-3m", "a_b_c_Å": {"PBEsol": [4.552, 4.552, 4.552], "r²SCAN": [4.586, 4.586, 4.586], "RPBE": [4.619, 4.619, 4.619]}, "volume_per_atom_Å3": {"PBEsol": 11.79, "r²SCAN": 12.06, "RPBE": 12.32}, "bulk_modulus_GPa": {"PBEsol": 269, "r²SCAN": 262, "RPBE": 237}, "elastic_constants_in_PBEsol_GPa": {"C11": 582, "C12": 112, "C44": 124}}, "structure_in_PBEsol": {"point_group_within_0.04_Å": "mm2", "in_words": "One Pt has 2 N at 2.06 Å, and lies 0.72 Å from a site of Zr, which in the perfect crystal has 6 neighbours at a mean 2.28 Å.", "nearest_atoms_Å": ["Pt 0.00 0.00 0.00", "N 0.58 1.97 0.00", "N -1.97 -0.58 0.00"]}, "Bader_charges_and_volumes_in_PBEsol": "Pt -0.10 e and 17.3 Å³; the perfect host's N -1.87 e and 12.0 Å³; the perfect host's Zr +1.87 e and 11.6 Å³", "elastic_dipole_eV": {"PBEsol": [7.9, 7.9, 5.4, 0.0, 0.0, -2.4], "r²SCAN": [9.1, 9.1, 6.3, 0.0, 0.0, -2.0], "RPBE": [8.8, 8.8, 6.4, 0.0, 0.0, -2.1]}, "relaxation_volume_Å3": {"PBEsol": 4.2, "r²SCAN": 5.0, "RPBE": 5.4}, "slopes_of_the_formation_energy": {"meV_per_%_of_biaxial_strain": {"(0 0 1)": {"PBEsol": -138, "r²SCAN": -155, "RPBE": -148}, "(0 1 0), (1 0 0)": {"PBEsol": -102, "r²SCAN": -115, "RPBE": -114}}, "meV_per_%_of_strain_under_uniaxial_stress": {"[1 0 0], [0 1 0]": {"PBEsol": -58, "r²SCAN": -64, "RPBE": -61}, "[0 0 1]": {"PBEsol": -28, "r²SCAN": -31, "RPBE": -33}}}, "agreement_of_the_methods": "Each of the defect's volumes and slopes has 3 methods. Of the 5 that aren't close to zero, they agree on every sign, and their range is a median 11% of the largest size.", "series_in_PBEsol": {"hydrostatic_pressure": {"volume_change_%": [-1.5, 0.0, 1.5], "pressure_GPa": [4.17, 0.0, -3.89], "defect": {"change_in_formation_energy_meV": [103, 0, -109], "mean_distance_from_Pt_to_its_2_nearest_N_Å": [2.057, 2.058, 2.058]}}, "biaxial_strain_on_(0 0 1)_unless_another_is_named": {"strain_%": [-2.0, -1.0, 0.0, 1.0, 2.0], "stress_GPa": [-14.84, -6.95, 0.0, 6.1, 11.43], "volume_change_per_unit_strain": 1.61, "defect": {"plane": ["(0 1 0)", "(0 1 0)", null, "(0 0 1)", "(0 0 1)"], "change_in_formation_energy_meV": [81, 71, 0, -157, -346], "mean_distance_from_Pt_to_its_2_nearest_N_Å": [2.105, 2.069, 2.058, 2.065, 2.073]}}, "uniaxial_stress_along_[1 0 0]_unless_another_is_named": {"strain_%": [-1.0, 0.0, 1.0], "stress_GPa": [-5.77, 0.0, 5.15], "volume_change_per_unit_strain": 0.68, "defect": {"direction": ["[0 0 1]", null, "[1 0 0]"], "change_in_formation_energy_meV": [15, 0, -75], "mean_distance_from_Pt_to_its_2_nearest_N_Å": [2.064, 2.058, 2.064]}}}, "run_times": ["PBEsol relaxation, in the DFT code (128 atoms): 85 s on 32 vCPUs (AMD EPYC).", "PBEsol relaxation and search for lower states of the perfect supercell, in the DFT code (128 atoms): 114 s on 32 vCPUs (Intel Xeon).", "PBEsol relaxation and search for lower states, in the DFT code (128 atoms): 695 s on 32 vCPUs (AMD EPYC).", "PBEsol relaxations and searches for lower states under strain of the perfect supercell, in the DFT code, 5 runs (128 atoms): 236 to 870 s each on 32 vCPUs (AMD EPYC, Intel Xeon).", "PBEsol relaxations and searches for lower states under strain, in the DFT code, in which at least one calculation stopped for want of memory, 3 runs (128 atoms): 454 to 813 s each on 32 vCPUs (AMD EPYC, Intel Xeon).", "PBEsol relaxations and searches for lower states under strain, in the DFT code, 3 runs (128 atoms): 1,664 to 3,122 s each on 32 vCPUs (AMD EPYC).", "r²SCAN relaxation and search for lower states of the perfect supercell, in the DFT code (128 atoms): 167 s on 32 vCPUs (Intel Xeon).", "r²SCAN relaxation and search for lower states, in the DFT code, in which at least one calculation stopped for want of memory (128 atoms): 880 s on 32 vCPUs (AMD EPYC 9755).", "r²SCAN relaxation and search for lower states, in the DFT code (128 atoms): 824 s on 32 vCPUs (AMD EPYC).", "RPBE relaxation and search for lower states of the perfect supercell, in the DFT code (128 atoms): 165 s on 32 vCPUs (Intel Xeon).", "RPBE relaxation and search for lower states, in the DFT code, in which at least one calculation stopped for want of memory (128 atoms): 651 s on 32 vCPUs (AMD EPYC 9755).", "RPBE relaxation and search for lower states, in the DFT code (128 atoms): 971 s on 32 vCPUs (AMD EPYC)."]}